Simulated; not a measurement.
{"formula": "KRe2O4F7", "space_group": "P2/c", "property": "electronic permittivity and Born charges", "method": {"name": "HSE06 perturbation theory, with the ions held, on the structure from r²SCAN+rVV10", "program": "dft", "known_error": "In our tests of HSE06 on 19 crystals without moments, the electronic permittivity was typically 2% from the measured one, and at worst 35% too low."}, "notes": ["The indices and the reflectance, at normal incidence, hold well below the gap and above the vibrations, and the polarisability is by Clausius and Mossotti's relation. A single permittivity is a mean over directions, and the single index and the reflectance follow from the mean electronic permittivity. The principal indices are listed lowest first, and the birefringence is their spread.", "Tensors have x along a and y in the plane of a and b, and a Born tensor is that of the atom at its site's listed position, with a row for each direction of the field. An element's sites are numbered in the structure's order.", "The structure's stability wasn't tested in HSE06.", "The values leave out spin–orbit coupling.", "The remaining notes are on the crystal's structure and ground state.", "The gap of a halide in r²SCAN+rVV10 is typically 25 to 35% too narrow, by our tests."], "values": {"electronic_permittivity": 2.5, "refractive_index": 1.58, "principal_refractive_indices": [1.563, 1.583, 1.592], "birefringence": 0.029, "reflectance_below_the_gap": 0.05, "electronic_polarisability_Å3_per_formula_unit": 15.2, "electronic_permittivity_tensor": [[2.52, 0, -0.01], [0, 2.44, 0], [-0.01, 0, 2.52]], "born_charges_e": [{"site": "K", "mean": 1.36, "tensor": [[1.43, 0, 0.02], [0, 1.34, 0], [0.02, 0, 1.32]]}, {"site": "Re", "mean": 4.69, "tensor": [[4.58, 0.04, 0.03], [0.06, 4.79, 0.31], [0.04, -0.06, 4.71]]}, {"site": "O1", "mean": -0.84, "tensor": [[-0.42, 0.05, -0.23], [0.03, -0.68, 0.45], [-0.26, 0.56, -1.43]]}, {"site": "O2", "mean": -0.95, "tensor": [[-1.49, -0.59, -0.04], [-0.58, -0.89, 0.06], [0.09, 0.1, -0.48]]}, {"site": "F1", "mean": -1.32, "tensor": [[-0.54, 0, -0.22], [0, -0.75, 0], [-0.14, 0, -2.66]]}, {"site": "F2", "mean": -1.09, "tensor": [[-1.64, 0.36, 0.53], [0.41, -0.78, -0.23], [0.44, -0.19, -0.86]]}, {"site": "F3", "mean": -0.92, "tensor": [[-0.91, 0.65, 0.01], [0.62, -1.36, 0.11], [-0.03, 0.11, -0.48]]}, {"site": "F4", "mean": -0.91, "tensor": [[-0.57, -0.38, -0.2], [-0.49, -1.37, -0.5], [-0.22, -0.51, -0.78]]}]}, "structure": {"cell": {"a": 5.413, "b": 4.932, "c": 14.883, "beta": 105.39}, "sites": [["K", "2e", 0, 0.1629, 0.25], ["Re", "4g", 0.3737, 0.2563, 0.6085], ["O", "4g", 0.2502, 0.3907, 0.5028], ["O", "4g", 0.3615, 0.0926, 0.9032], ["F", "2f", 0.5, 0.8989, 0.25], ["F", "4g", 0.1183, 0.3799, 0.6682], ["F", "4g", 0.1736, 0.0564, 0.0941], ["F", "4g", 0.4501, 0.4386, 0.3351]], "relaxed_in": "r²SCAN+rVV10", "starting_structure": "a measured one from the Crystallography Open Database"}, "ground_state": {"method": "r²SCAN+rVV10", "program": "dft", "energy_above_hull_meV_per_atom": 0, "magnetic_order": "none"}, "notes_on_the_results": {"notes": ["Light that passes straight through the layers has indices of 1.563 and 1.589, which differ by 0.026.", "The remaining notes are on the crystal's structure and ground state.", "Its volume ends 8% smaller than in the measured structure from which it began. The calculation leaves out thermal and zero-point expansion."]}, "run_times": {"this_property": ["HSE06 single point (28 atoms, 9 k-points): 13 s on 16 vCPUs (AMD EPYC).", "HSE06 DFPT permittivity and Born charges with their ground state (28 atoms, 9 k-points, further k-points of its own for the field's response): 75 s on 16 vCPUs (AMD EPYC).", "Together these used 23 vCPU-minutes."]}}